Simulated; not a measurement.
{"formula": "C24H26N8", "space_group": "P-1", "property": "electric field gradients and quadrupole couplings", "method": {"name": "r²SCAN+rVV10", "program": "dft", "known_error": "In our tests on 74 crystals, 83 quadrupole couplings of various elements lay typically 10% from the measured ones, and within 25% four times in five, though small ones can be far off."}, "notes": ["The gradients are for atoms at rest. Vzz is the tensor's principal value of largest size. A coupling is the size of eQVzz/h, for the isotope's tabulated quadrupole moment Q (Stone, IAEA, INDC(NDS)-0833, 2021). A site's number counts its element's sites in the structure's order.", "Our tests had no ²H, and no ¹⁴N in a molecule. Where water or a CH₃, NH₃ or NH₄ group turns, a measured coupling is an average, and can be far smaller.", "The remaining notes are on the crystal's structure and ground state.", "In a crystal of molecules, the gap in r²SCAN+rVV10 was typically 35 to 45% narrower than by G₀W₀ in our tests."], "caution": "Some of these results are doubtful; see the notes after them.", "values": {"sites": {"C1": {"Vzz_1e21_V_per_m2": 2.75, "asymmetry": 0.55}, "C2": {"Vzz_1e21_V_per_m2": 3.01, "asymmetry": 0.39}, "C3": {"Vzz_1e21_V_per_m2": 3.27, "asymmetry": 0.13}, "C4": {"Vzz_1e21_V_per_m2": 3.92, "asymmetry": 0.32}, "C5": {"Vzz_1e21_V_per_m2": 2.42, "asymmetry": 0.52}, "C6": {"Vzz_1e21_V_per_m2": -0.86, "asymmetry": 0.86}, "C7": {"Vzz_1e21_V_per_m2": 4.06, "asymmetry": 0.1}, "C8": {"Vzz_1e21_V_per_m2": 1.11, "asymmetry": 0.26}, "C9": {"Vzz_1e21_V_per_m2": 0.78, "asymmetry": 0.12}, "C10": {"Vzz_1e21_V_per_m2": 3.3, "asymmetry": 0.11}, "C11": {"Vzz_1e21_V_per_m2": 0.86, "asymmetry": 0.22}, "C12": {"Vzz_1e21_V_per_m2": 2.7, "asymmetry": 0.48}, "H1": {"Vzz_1e21_V_per_m2": 2.88, "asymmetry": 0.04, "isotope": "2H", "quadrupole_coupling_size_MHz": 0.199, "highest_NQR_line_MHz": 0.151}, "H2": {"Vzz_1e21_V_per_m2": 2.73, "asymmetry": 0.02, "isotope": "2H", "quadrupole_coupling_size_MHz": 0.188, "highest_NQR_line_MHz": 0.142}, "H3": {"Vzz_1e21_V_per_m2": 2.64, "asymmetry": 0.04, "isotope": "2H", "quadrupole_coupling_size_MHz": 0.183, "highest_NQR_line_MHz": 0.139}, "H4": {"Vzz_1e21_V_per_m2": 2.71, "asymmetry": 0.03, "isotope": "2H", "quadrupole_coupling_size_MHz": 0.187, "highest_NQR_line_MHz": 0.142}, "H5": {"Vzz_1e21_V_per_m2": 2.75, "asymmetry": 0.03, "isotope": "2H", "quadrupole_coupling_size_MHz": 0.19, "highest_NQR_line_MHz": 0.144}, "H6": {"Vzz_1e21_V_per_m2": 2.8, "asymmetry": 0.03, "isotope": "2H", "quadrupole_coupling_size_MHz": 0.194, "highest_NQR_line_MHz": 0.147}, "H7": {"Vzz_1e21_V_per_m2": 2.68, "asymmetry": 0.05, "isotope": "2H", "quadrupole_coupling_size_MHz": 0.185, "highest_NQR_line_MHz": 0.141}, "H8": {"Vzz_1e21_V_per_m2": 2.82, "asymmetry": 0.04, "isotope": "2H", "quadrupole_coupling_size_MHz": 0.195, "highest_NQR_line_MHz": 0.148}, "H9": {"Vzz_1e21_V_per_m2": 2.83, "asymmetry": 0.04, "isotope": "2H", "quadrupole_coupling_size_MHz": 0.195, "highest_NQR_line_MHz": 0.149}, "H10": {"Vzz_1e21_V_per_m2": 2.77, "asymmetry": 0.03, "isotope": "2H", "quadrupole_coupling_size_MHz": 0.191, "highest_NQR_line_MHz": 0.145}, "H11": {"Vzz_1e21_V_per_m2": 2.88, "asymmetry": 0.02, "isotope": "2H", "quadrupole_coupling_size_MHz": 0.199, "highest_NQR_line_MHz": 0.15}, "H12": {"Vzz_1e21_V_per_m2": 2.61, "asymmetry": 0.04, "isotope": "2H", "quadrupole_coupling_size_MHz": 0.18, "highest_NQR_line_MHz": 0.137}, "H13": {"Vzz_1e21_V_per_m2": 2.85, "asymmetry": 0.03, "isotope": "2H", "quadrupole_coupling_size_MHz": 0.197, "highest_NQR_line_MHz": 0.149}, "N1": {"Vzz_1e21_V_per_m2": -11.6, "asymmetry": 0.15, "Vzz_axis": "at 50° to its shortest bond (to C)", "isotope": "14N", "quadrupole_coupling_size_MHz": 5.72, "highest_NQR_line_MHz": 4.51}, "N2": {"Vzz_1e21_V_per_m2": -10.1, "asymmetry": 0.36, "Vzz_axis": "at 58° to its shortest bond (to C)", "isotope": "14N", "quadrupole_coupling_size_MHz": 4.98, "highest_NQR_line_MHz": 4.19}, "N3": {"Vzz_1e21_V_per_m2": -10.8, "asymmetry": 0.03, "Vzz_axis": "at 48° to its shortest bond (to C)", "isotope": "14N", "quadrupole_coupling_size_MHz": 5.35, "highest_NQR_line_MHz": 4.05}, "N4": {"Vzz_1e21_V_per_m2": -10.1, "asymmetry": 0.26, "Vzz_axis": "at 59° to its shortest bond (to C)", "isotope": "14N", "quadrupole_coupling_size_MHz": 5.0, "highest_NQR_line_MHz": 4.08}}}, "structure": {"cell": {"a": 7.771, "b": 8.33, "c": 8.688, "alpha": 113.69, "beta": 97.21, "gamma": 89.38}, "sites": [["C", "2i", 0.0666, 0.2215, 0.2403], ["C", "2i", 0.1195, 0.6827, 0.5072], ["C", "2i", 0.1057, 0.1824, 0.9472], ["C", "2i", 0.1827, 0.6625, 0.6582], ["C", "2i", 0.1697, 0.1626, 0.096], ["C", "2i", 0.2179, 0.6372, 0.3588], ["C", "2i", 0.2045, 0.1268, 0.8141], ["C", "2i", 0.3376, 0.789, 0.3728], ["C", "2i", 0.3556, 0.5889, 0.6822], ["C", "2i", 0.3621, 0.0535, 0.8337], ["C", "2i", 0.3904, 0.5629, 0.8464], ["C", "2i", 0.4158, 0.0382, 0.9866], ["H", "2i", -0.0191, 0.2392, 0.9383], ["H", "2i", 0.1223, 0.6009, 0.2454], ["H", "2i", 0.1585, 0.1429, 0.698], ["H", "2i", 0.2666, 0.9087, 0.3951], ["H", "2i", 0.294, 0.5222, 0.3448], ["H", "2i", 0.3059, 0.4573, 0.8427], ["H", "2i", 0.3637, 0.4645, 0.5729], ["H", "2i", 0.3924, 0.7546, 0.2546], ["H", "2i", 0.3661, 0.6814, 0.9544], ["H", "2i", 0.446, 0.8166, 0.4742], ["H", "2i", 0.4452, 0.0089, 0.7351], ["H", "2i", 0.4555, 0.6783, 0.6768], ["H", "2i", 0.525, 0.5299, 0.8675], ["N", "2i", 0.0372, 0.2557, 0.5092], ["N", "2i", 0.0863, 0.7102, 0.7828], ["N", "2i", 0.1328, 0.2056, 0.3825], ["N", "2i", 0.3215, 0.0918, 0.1153]], "relaxed_in": "r²SCAN+rVV10", "starting_structure": "a measured one from the Crystallography Open Database"}, "ground_state": {"method": "r²SCAN+rVV10", "program": "dft", "energy_above_hull_meV_per_atom": 210, "magnetic_order": "none"}, "notes_on_the_results": {"notes": ["By Löwdin's projections, N1's p orbital along the axis of Vzz holds 1.59 electrons, and the two across it 1.06 each on average; N3's p orbital along the axis of Vzz holds 1.58 electrons, and the two across it 1.08 each on average; N4's p orbital along the axis of Vzz holds 1.62 electrons, and the two across it 1.14 each on average. These counts move charge from anions to cations, so they compare only between sites with like neighbours, and to about 0.03 electron. In our tests such counts followed large changes of a gradient, but not always those of about 10%.", "Where the asymmetry is near 1, Vzz's sign and axis say little.", "The remaining notes are on the crystal's structure and ground state.", "Its volume ends 10% smaller than in the measured structure from which it began. The calculation leaves out thermal and zero-point expansion."]}, "run_times": {"this_property": ["r²SCAN+rVV10 single point with electric field gradients (58 atoms, 96 k-points): 16 s on 16 vCPUs (AMD EPYC).", "r²SCAN+rVV10 single point (58 atoms, 96 k-points): 28 s on 16 vCPUs (AMD EPYC).", "Together these used 12 vCPU-minutes."]}}